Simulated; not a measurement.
{"material": "amorphous SiO₂/largely crystalline HfO₂ with an oxide layer of 75% Ba and 25% Mg", "family": "dipole layers between amorphous silica and largely crystalline hafnia", "design": {"dopant": "Ba", "codopant": "Mg", "share": 25}, "added_cations_1e14_per_cm2": {"Ba": 5.44, "Mg": 1.81}, "method": "Learned potentials made this structure. NEP89 quenched the two films, and PET-MAD relaxed them, and then, with every mass set to 25 u, melted the middle of the stack at 5000 K, held it at 3200 K for 4.5 ps, cooled it to 1400 K in 9 ps and then to 100 K, and relaxed it. r²SCAN at 500 eV (PAW, Γ point, dipole correction) then relaxed it for up to 12 steps, towards 0.12 eV/Å. Atoms tagged 0 stayed where the potentials put them, and those tagged 2 moved as one body. The undoped stacks' and crystalline oxides' values were calculated beforehand in the DFT code, with the same PAW files. A threshold shift is the vacuum step of a blank, which is the same stack with a layer of HfO₂, less this stack's.", "check_against_measurements": "This method missed its check: for six elements, differences between mean shifts were 0.32 V off, where 0.25 was allowed and predicting no change gives 0.44. That supports a large change's direction, and not its size. The other quantities are unchecked. No measured shift was compared for Ba.", "limits": "There is no silicon channel, gate metal or fixed charge, and the layer was put at the interface by hand. The potentials have no explicit long-range electrostatics. PET-MAD's energies favour large dipoles more than r²SCAN's do, so it probably exaggerates differences between layers. The slab's free faces can set its gap. The melt's height is fixed by an assumed volume for each oxide, which the added thickness mostly repeats.", "note": "This is one small glass. Its step scatters from glass to glass by 0.6 to 1.2 V, depending on the layer, so only the mean of many is a prediction. A state's shares are as the DFT code divides it among the atoms, and another division would give other shares.", "zero_of_the_shifts": "The blank only adds HfO₂ to HfO₂, which should shift nothing, yet its vacuum step lies 0.26 ± 0.05 V from that of the stack with no layer, for an unknown cause. So the zero of these shifts is unsure by about that much, and those from the blank were mostly more negative than the measured ones.", "threshold_shift_of_all_cells_V": {"mean": -1.314, "standard_error": 0.082, "cells": 126, "mean_from_the_stack_with_no_layer": -1.048}, "r2SCAN": {"vacuum_step_hafnia_less_silica_eV": -0.61, "slab_gap_eV": 4.135, "highest_filled_state_shares": {"O": 0.95, "Si": 0.04, "Hf": 0.0, "Ba": 0.01, "Mg": 0.0}, "lowest_empty_state_shares": {"O": 0.56, "Si": 0.04, "Hf": 0.04, "Ba": 0.34, "Mg": 0.02}, "threshold_shift_V": -1.776, "largest_force_left_eV_per_angstrom": 0.096, "dopants": {"Ba": {"effective_coordination_number": 5.24, "oxygen_bond_angstrom": 2.688, "share_of_its_oxygens_on_Si": 0.69, "share_of_its_oxygens_on_Hf": 0.35}, "Mg": {"effective_coordination_number": 3.88, "oxygen_bond_angstrom": 1.967, "share_of_its_oxygens_on_Si": 0.29, "share_of_its_oxygens_on_Hf": 0.71}}, "Si_O_Si_bridges": 42, "oxygens_on_one_Si": 12, "O_O_bonds": 0}, "structure_from_the_learned_potentials": {"cell_angstrom": [10.5, 10.5, 29.0], "elements": "O Si Si Si O O O Si O O O Si Si O Si O Si Si Si O Si O O Si O O O Si Si O O O O O Si O O Si O O Si O O O O Si O O Si O O O O Si O Si O O O Si Si O O Si O O O O O O O O Hf O O Hf O O O O Hf O O Hf Hf O Hf O O O Hf O Hf O O O O O Hf O Hf O O O Hf O O Hf O O Hf Hf O O Hf O O O O Hf Hf O O O O Hf O Hf O O Hf O O O Hf O O O Hf O Hf O O Hf Ba O O Ba O O Ba O O Ba Mg Ba Ba O Mg O", "tags": "1110001111100100011011100101100111000101100000110010101100000111001000012121221112122112221111122121211122121111212222112211112222121122222211211111111111111111", "positions_angstrom": [[4.248, 2.763, 11.874], [4.392, 4.222, 11.242], [6.36, 7.416, 8.993], [1.159, 3.825, 5.812], [6.919, 7.622, 5.828], [6.469, 1.469, 6.049], [10.238, 4.195, 9.766], [9.219, 3.607, 10.925], [9.54, 8.924, 13.552], [7.649, 0.072, 11.008], [3.202, 5.227, 11.63], [8.874, 3.632, 6.137], [10.361, 4.846, 8.313], [3.205, 2.781, 14.35], [3.841, 4.795, 5.616], [1.033, 4.197, 7.399], [7.846, 0.888, 6.726], [8.184, 1.044, 9.87], [3.862, 8.97, 9.813], [4.77, 3.497, 5.217], [7.081, 5.78, 11.573], [9.814, 0.942, 9.779], [2.548, 8.436, 16.79], [8.081, 8.376, 6.711], [1.217, 0.791, 8.049], [8.485, 4.964, 11.505], [1.856, 8.238, 7.229], [1.529, 7.232, 16.521], [0.468, 0.023, 9.234], [8.982, 2.022, 6.431], [10.392, 9.069, 8.681], [2.417, 1.083, 12.693], [5.422, 8.487, 9.786], [7.038, 6.472, 10.08], [2.26, 1.358, 6.946], [3.602, 4.779, 7.215], [3.718, 9.927, 8.439], [0.496, 9.014, 14.225], [2.317, 4.683, 5.023], [8.057, 2.648, 10.256], [3.817, 1.899, 13.166], [7.567, 8.204, 8.271], [1.594, 2.268, 5.797], [10.159, 4.002, 5.186], [4.715, 6.122, 5.294], [6.066, 3.047, 6.1], [3.945, 7.59, 12.471], [3.683, 9.955, 11.122], [0.318, 7.854, 7.705], [0.245, 6.421, 8.479], [1.254, 10.125, 10.602], [8.157, 9.908, 6.17], [1.619, 9.215, 13.025], [4.162, 3.597, 8.157], [10.004, 2.978, 12.15], [2.834, 6.867, 11.609], [7.372, 3.883, 5.576], [3.384, 2.216, 7.758], [7.768, 0.681, 8.312], [3.17, 9.232, 7.063], [5.41, 7.195, 6.304], [4.224, 4.025, 9.663], [7.274, 6.923, 12.661], [2.24, 10.196, 11.896], [5.585, 6.609, 7.819], [2.811, 0.039, 6.17], [4.968, 0.898, 13.662], [9.612, 7.793, 6.584], [8.996, 4.578, 7.46], [4.389, 8.449, 6.372], [5.712, 3.369, 7.672], [2.927, 7.659, 10.051], [4.263, 0.041, 23.548], [0.602, 10.331, 15.185], [5.736, 0.042, 22.163], [5.201, 0.028, 19.934], [2.971, 8.798, 23.92], [8.256, 7.04, 21.969], [3.545, 6.734, 18.835], [8.8, 8.71, 16.783], [2.528, 1.685, 18.727], [8.259, 3.541, 21.97], [9.045, 0.25, 18.346], [4.263, 3.541, 23.551], [6.848, 5.294, 22.454], [6.634, 8.832, 20.335], [2.269, 5.182, 18.416], [5.731, 7.042, 22.161], [0.164, 1.791, 23.971], [0.164, 8.792, 23.973], [7.785, 1.891, 18.552], [0.807, 7.11, 18.088], [10.134, 3.68, 19.954], [6.445, 0.091, 18.283], [9.3, 8.687, 19.759], [3.01, 0.042, 21.962], [5.411, 8.79, 23.976], [1.307, 8.726, 20.36], [9.515, 3.541, 23.551], [9.242, 1.859, 20.149], [1.597, 5.296, 22.449], [6.585, 1.779, 20.356], [3.721, 10.487, 18.444], [1.334, 5.328, 20.242], [1.601, 1.793, 22.448], [0.479, 7.045, 22.158], [2.639, 1.787, 16.819], [6.851, 1.791, 22.456], [9.421, 5.019, 15.574], [1.207, 1.779, 20.322], [7.744, 8.986, 18.432], [10.398, 7.04, 20.03], [5.735, 3.542, 22.164], [5.937, 5.268, 20.309], [1.6, 8.794, 22.446], [0.484, 0.043, 22.157], [0.162, 5.293, 23.973], [5.409, 5.293, 23.977], [6.471, 7.438, 18.12], [5.23, 3.389, 19.876], [9.513, 7.042, 23.55], [8.261, 0.035, 21.97], [3.492, 3.711, 18.778], [0.692, 7.634, 15.156], [6.069, 2.985, 18.167], [10.295, 0.125, 19.996], [3.008, 3.544, 21.966], [9.518, 0.039, 23.55], [8.222, 5.294, 23.924], [8.224, 1.794, 23.925], [2.644, 8.798, 18.791], [2.968, 5.298, 23.92], [8.257, 2.051, 16.44], [8.761, 3.641, 18.442], [6.849, 8.792, 22.454], [3.004, 7.051, 21.964], [0.483, 3.544, 22.158], [2.972, 1.795, 23.919], [4.26, 7.044, 23.549], [5.412, 1.791, 23.976], [5.393, 7.132, 19.75], [4.183, 8.768, 20.136], [8.222, 8.791, 23.927], [9.736, 3.45, 16.592], [9.013, 1.27, 13.696], [1.116, 10.436, 18.433], [0.234, 2.611, 15.104], [5.082, 1.579, 16.227], [2.074, 5.714, 16.405], [1.268, 6.753, 11.974], [8.057, 6.936, 15.251], [4.078, 1.715, 20.143], [5.828, 4.791, 11.709], [5.888, 9.222, 12.498], [10.243, 10.053, 16.952], [1.17, 4.652, 13.707], [9.674, 7.787, 11.2], [0.785, 3.631, 18.19], [1.79, 1.537, 15.15], [9.291, 5.485, 20.1]]}, "structure_after_r2SCAN": {"cell_angstrom": [10.5, 10.5, 29.0], "elements": "O Si Si Si O O O Si O O O Si Si O Si O Si Si Si O Si O O Si O O O Si Si O O O O O Si O O Si O O Si O O O O Si O O Si O O O O Si O Si O O O Si Si O O Si O O O O O O O O Hf O O Hf O O O O Hf O O Hf Hf O Hf O O O Hf O Hf O O O O O Hf O Hf O O O Hf O O Hf O O Hf Hf O O Hf O O O O Hf Hf O O O O Hf O Hf O O Hf O O O Hf O O O Hf O Hf O O Hf Ba O O Ba O O Ba O O Ba Mg Ba Ba O Mg O", "tags": "1110001111100100011011100101100111000101100000110010101100000111001000012121221112122112221111122121211122121111212222112211112222121122222211211111111111111111", "positions_angstrom": [[4.347, 2.813, 11.779], [4.391, 4.302, 11.212], [6.372, 7.406, 8.992], [1.159, 3.825, 5.812], [6.919, 7.622, 5.828], [6.469, 1.469, 6.049], [10.224, 4.197, 9.762], [9.215, 3.611, 10.93], [9.578, 9.184, 13.474], [7.608, 0.062, 10.986], [3.164, 5.268, 11.594], [8.874, 3.632, 6.137], [10.361, 4.846, 8.313], [3.221, 2.932, 14.188], [3.841, 4.795, 5.616], [1.033, 4.197, 7.399], [7.846, 0.888, 6.726], [8.172, 1.04, 9.872], [3.896, 8.98, 9.801], [4.77, 3.497, 5.217], [7.103, 5.829, 11.579], [9.8, 0.912, 9.791], [2.662, 8.714, 16.629], [8.081, 8.376, 6.711], [1.217, 0.791, 8.049], [8.459, 4.944, 11.533], [1.856, 8.238, 7.229], [1.623, 7.514, 16.401], [0.465, 0.024, 9.223], [8.982, 2.022, 6.431], [10.392, 9.069, 8.681], [2.443, 1.209, 12.532], [5.448, 8.483, 9.786], [7.077, 6.469, 10.064], [2.26, 1.358, 6.946], [3.602, 4.779, 7.215], [3.718, 9.927, 8.439], [0.53, 9.235, 14.155], [2.317, 4.683, 5.023], [8.061, 2.642, 10.262], [3.832, 1.983, 13.058], [7.567, 8.204, 8.271], [1.594, 2.268, 5.797], [10.159, 4.002, 5.186], [4.715, 6.122, 5.294], [6.066, 3.047, 6.1], [3.934, 7.621, 12.435], [3.729, 9.986, 11.087], [0.318, 7.854, 7.705], [0.245, 6.421, 8.479], [1.299, 10.137, 10.553], [8.157, 9.908, 6.17], [1.693, 9.334, 12.996], [4.162, 3.597, 8.157], [10.031, 2.991, 12.135], [2.822, 6.918, 11.557], [7.372, 3.883, 5.576], [3.384, 2.216, 7.758], [7.768, 0.681, 8.312], [3.17, 9.232, 7.063], [5.41, 7.195, 6.304], [4.23, 4.115, 9.632], [7.33, 6.995, 12.641], [2.286, 10.275, 11.833], [5.585, 6.609, 7.819], [2.811, 0.039, 6.17], [4.948, 0.972, 13.614], [9.612, 7.793, 6.584], [8.996, 4.578, 7.46], [4.389, 8.449, 6.372], [5.712, 3.369, 7.672], [2.954, 7.675, 10.004], [4.38, 0.384, 23.406], [0.666, 10.562, 15.094], [5.852, 0.385, 22.021], [5.274, 0.358, 19.804], [3.087, 9.141, 23.778], [8.372, 7.383, 21.826], [3.658, 7.037, 18.695], [8.828, 9.044, 16.627], [2.626, 2.025, 18.608], [8.375, 3.884, 21.828], [9.126, 0.59, 18.216], [4.38, 3.884, 23.408], [6.964, 5.637, 22.312], [6.724, 9.178, 20.186], [2.354, 5.501, 18.3], [5.847, 7.385, 22.018], [0.281, 2.134, 23.829], [0.28, 9.135, 23.831], [7.851, 2.226, 18.441], [0.914, 7.449, 17.964], [10.215, 4.012, 19.848], [6.516, 0.434, 18.144], [9.399, 9.018, 19.601], [3.126, 0.385, 21.82], [5.528, 9.133, 23.834], [1.414, 9.064, 20.22], [9.632, 3.884, 23.409], [9.326, 2.186, 20.029], [1.713, 5.639, 22.307], [6.669, 2.12, 20.222], [3.803, 10.815, 18.318], [1.426, 5.673, 20.118], [1.717, 2.136, 22.305], [0.596, 7.388, 22.016], [2.766, 2.134, 16.706], [6.967, 2.134, 22.314], [9.55, 5.3, 15.46], [1.295, 2.112, 20.186], [7.816, 9.338, 18.305], [10.493, 7.378, 19.919], [5.852, 3.885, 22.021], [6.036, 5.609, 20.175], [1.716, 9.137, 22.304], [0.601, 0.386, 22.015], [0.278, 5.636, 23.831], [5.525, 5.636, 23.834], [6.571, 7.762, 17.978], [5.309, 3.734, 19.763], [9.63, 7.385, 23.408], [8.378, 0.378, 21.828], [3.577, 4.05, 18.676], [0.712, 7.878, 15.091], [6.136, 3.342, 18.051], [10.387, 0.465, 19.868], [3.124, 3.887, 21.824], [9.634, 0.382, 23.407], [8.338, 5.637, 23.782], [8.341, 2.137, 23.783], [2.737, 9.119, 18.638], [3.084, 5.641, 23.778], [8.26, 2.405, 16.315], [8.833, 3.97, 18.34], [6.965, 9.135, 22.311], [3.12, 7.394, 21.822], [0.599, 3.887, 22.016], [3.088, 2.138, 23.777], [4.377, 7.386, 23.406], [5.528, 2.134, 23.834], [5.485, 7.459, 19.609], [4.268, 9.09, 19.987], [8.338, 9.134, 23.784], [9.803, 3.744, 16.507], [8.985, 1.428, 13.786], [1.203, 10.756, 18.289], [0.278, 2.799, 15.086], [5.184, 1.956, 16.09], [2.164, 5.996, 16.297], [1.252, 6.866, 11.904], [8.015, 7.132, 15.303], [4.166, 2.049, 20.014], [5.79, 4.92, 11.726], [5.874, 9.268, 12.53], [10.327, 10.31, 16.859], [1.167, 4.802, 13.629], [9.619, 7.94, 11.209], [0.868, 3.942, 18.08], [1.848, 1.748, 15.104], [9.385, 5.826, 19.955]]}, "run_times": ["melt and quench of 2 cells with the learned potential PET-MAD, 64 runs (160 atoms): 1,938 to 5,224 s each on 4 vCPUs (AMD EPYC, Intel Xeon).", "r²SCAN relaxation, 127 runs (160 atoms): 118 to 1,087 s each on 16 vCPUs (AMD EPYC, Intel Xeon).", "HSE06 single point, 4 runs (160 atoms): 480 to 941 s each on 16 vCPUs (AMD EPYC, Intel Xeon)."]}